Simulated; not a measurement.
{"formula": "YPt2Cu", "space_group": "P4/mmm", "property": "plasma frequency and Fermi velocity", "method": {"name": "r²SCAN", "program": "The DFT code and BoltzTraP2 26.3.1", "known_error": "In our tests on 28 metals, its plasma frequencies missed the measured ones by 13% in the median and were mostly too high, most of all in the magnets Fe and FeSn, at 1.7 and 2.6 times the measured."}, "notes": ["BoltzTraP2 interpolated the bands from 273 irreducible k-points. The sums over the Fermi surface are at 300 K, without spin–orbit coupling. The plasma frequency is Drude's, unscreened. All electrons are taken to have one mean free path λ, which isn't calculated. Correlations that make electrons heavier are left out."], "values": {"plasma_frequency_eV": 3.89, "rms_fermi_velocity_1e5_m_per_s": 7.87, "resistivity_times_mean_free_path_1e-16_ohm_m2": 27.5, "lowest_plasma_frequency_eV": 3.73, "highest_plasma_frequency_eV": 4.18, "resistivity_times_mean_free_path_along_best_axis_1e-16_ohm_m2": 23.6, "resistivity_times_mean_free_path_along_worst_axis_1e-16_ohm_m2": 30.0}, "structure": {"cell": {"a": 4.122, "c": 3.928}, "sites": [["Y", "1a", 0, 0, 0], ["Pt", "2e", 0, 0.5, 0.5], ["Cu", "1c", 0.5, 0.5, 0]], "relaxed_in": "r²SCAN", "starting_structure": "a calculated one from the Alexandria database"}, "ground_state": {"method": "r²SCAN", "program": "dft", "energy_above_hull_meV_per_atom": 63, "magnetic_order": "none"}, "notes_on_the_results": {"notes": ["The plasma frequency is 3.73 eV in the ab plane and 4.18 along c, with a root mean square of 3.89. On their own k-mesh, these sums have 0.16 states per eV and atom at the Fermi level.", "The resistivity times λ is 30.0 × 10⁻¹⁶ Ω m² in the ab plane and 23.6 along c, with a harmonic mean of 27.5."]}, "run_times": {"this_property": ["r²SCAN single point with band energies, 3 runs (4 atoms, 640 k-points): from 11 s (bands at 115 k-points) to 21 s (bands at 320 k-points) on 4 vCPUs (Intel Xeon), summing to 46 s.", "BoltzTraP2, band interpolation and Boltzmann transport, 2 runs (4 atoms, 4 bands): 12 s (115 irreducible k-points) and 13 s (273 irreducible k-points) on 4 vCPUs (Intel Xeon).", "Together these used 4.7 vCPU-minutes."]}}